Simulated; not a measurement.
{"series": "Rh(C2H4)2(acac)* → Rh(C2H4)(acac)* + C2H4* (acac is acetylacetonate, C5H7O2) on Rh(111)", "what_changes": "the layer that covers the face", "about": "These values are gathered from the members' own records, and the series may have further members that aren't given here. A pair of members is compared in the methods that have both. The methods disagree on it if two put it in opposite orders, each by more than any stated margin, and it's otherwise too close to tell if one is within that margin. Signs are counted likewise. A percentage is null where the mean size is within the margin. Agreement between methods doesn't show that they're right.", "quantities": [{"quantity": "the top above the free molecule, in eV", "methods_and_checks": ["Plane-wave PAW DFT. rev-vdW-DF2 made the structures and vibrations, from starts that learned potentials proposed, and r²SCAN+rVV10, optB88-vdW and RPBE are single points on those structures. optB88-vdW is close kin to rev-vdW-DF2, so their agreement shows little. RPBE has no dispersion, so it binds large fragments too weakly, to the slab and to each other. A star marks what is adsorbed. Energies are electronic, with no zero-point energy unless they say so. PET-MAD ran with D3 dispersion. A covered cell keeps its whole layer, and no barrier to getting through that is counted. Against 15 barriers of small molecules on Ru, Rh, Ir and NiAl, derived from measurements (three are those of functionals that match molecular beams, one of them RPBE), the mean absolute error was 0.41 eV (46% of the mean size) in rev-vdW-DF2, 0.50 (55%) in r²SCAN+rVV10, 0.35 (39%) in optB88-vdW and 0.16 (18%) in RPBE. On average rev-vdW-DF2 put the 7 from the gas 0.56 eV (77%) too low, the 5 splittings on the surface 0.29 eV (31%) too low and the 3 recombinations 0.28 eV (22%) too high. In rev-vdW-DF2, 29 differences between them of over 0.2 eV (0.87 on average) were 58% off, and 86% had the right sign. So rev-vdW-DF2 missed our pass mark (0.2 eV and 25%, with differences under 50% off and 85% right in sign). RPBE met it. Trends between faces are barely tested. No measured case had a halogen, a precursor or a large ligand, or was on Mo or a silicide. That check is of clean faces. Among spectators only two values were checked, water's binding among O on Ru and CO's barrier to burning among O on Rh (with 0.44 of a layer, against the measured 0.5), and the mean absolute error was 0.18 eV (20% of the mean size) in rev-vdW-DF2, 0.33 (37%) in r²SCAN+rVV10, 0.18 (21%) in optB88-vdW and 0.27 (30%) in RPBE. These are too few for a pass."], "members": [{"member": "none", "note": "The reactants are still whole on both sides of this saddle, so it only changes how they're bound.", "rev-vdW-DF2": -2.08, "r²SCAN+rVV10": -2.67, "optB88-vdW": -2.06, "RPBE": 0.98}, {"member": "acac*, 2 in the cell, or 1.3 a nm² (acac is acetylacetonate, C5H7O2)", "note": "Its own record lists doubts.", "rev-vdW-DF2": -1.73, "r²SCAN+rVV10": -2.24, "optB88-vdW": -1.8, "RPBE": 1.64}, {"member": "C2H5*, 8 in the cell, or 5.1 a nm²", "note": "On the lowest proposed path DFT found no saddle, and its products relaxed straight back to the reactants. The path may rise further, so the barrier is a lower bound for it. Its own record lists doubts.", "rev-vdW-DF2": 0.73, "r²SCAN+rVV10": 0.42, "optB88-vdW": 0.5, "RPBE": 3.0}, {"member": "NH*, 9 in the cell, or 5.7 a nm²", "note": "Its own record lists doubts.", "rev-vdW-DF2": 0.1, "r²SCAN+rVV10": -0.52, "optB88-vdW": -0.05, "RPBE": 3.18}, {"member": "H*, 16 in the cell, or 10.2 a nm²", "note": "Its own record lists doubts.", "rev-vdW-DF2": -1.57, "r²SCAN+rVV10": -2.11, "optB88-vdW": -1.67, "RPBE": 1.19}, {"member": "O*, 16 in the cell, or 10.2 a nm²", "note": "Its own record lists doubts.", "rev-vdW-DF2": -0.42, "r²SCAN+rVV10": -0.58, "optB88-vdW": -0.8, "RPBE": 1.14}, {"member": "Si*, 16 in the cell, or 10.2 a nm²", "note": "In DFT a rough band between a minimum of the reactants and one of the products showed no saddle above both, so the top is the highest minimum on it. Its own record lists doubts.", "rev-vdW-DF2": -3.05, "r²SCAN+rVV10": -3.55, "optB88-vdW": -3.23, "RPBE": -1.22}, {"member": "Al*, 18 in the cell, or 11.4 a nm²", "note": "Its own record lists doubts. ", "rev-vdW-DF2": -4.0, "r²SCAN+rVV10": -4.48, "optB88-vdW": -4.17, "RPBE": -1.85}, {"member": "Zn*, 25 in the cell, or 15.9 a nm²", "note": "Its own record lists doubts.", "rev-vdW-DF2": -0.1, "r²SCAN+rVV10": -0.42, "optB88-vdW": -0.36, "RPBE": 1.73}, {"member": "B*, 37 in the cell, or 23.5 a nm²", "note": "Its own record lists doubts. ", "rev-vdW-DF2": -1.74, "r²SCAN+rVV10": -1.85, "optB88-vdW": -1.73, "RPBE": 0.22}], "agreement": {"margin": 0.05, "all methods but RPBE": {"on_each_member's_sign": {"agree": 9, "disagree": 1}, "on_each_pair's_order": {"agree": 42, "disagree": 2, "too_close_to_tell": 1}}, "all methods": {"on_each_member's_sign": {"agree": 3, "disagree": 7}, "on_each_pair's_order": {"agree": 37, "disagree": 7, "too_close_to_tell": 1}}, "r²SCAN+rVV10 against rev-vdW-DF2": {"on_each_member's_sign": {"agree": 9, "disagree": 1}, "on_each_pair's_order": {"agree": 42, "disagree": 2, "too_close_to_tell": 1}, "mean_difference": -0.414, "mean_absolute_difference_as_percent_of_the_mean_size": 26.7, "mean_absolute_difference_in_changes_between_members_as_percent_of_their_mean_size": 11.9}, "optB88-vdW against rev-vdW-DF2": {"on_each_member's_sign": {"agree": 9, "disagree": 0, "too_close_to_tell": 1}, "on_each_pair's_order": {"agree": 44, "disagree": 0, "too_close_to_tell": 1}, "mean_difference": -0.151, "mean_absolute_difference_as_percent_of_the_mean_size": 10.1, "mean_absolute_difference_in_changes_between_members_as_percent_of_their_mean_size": 8.3}, "RPBE against rev-vdW-DF2": {"on_each_member's_sign": {"agree": 4, "disagree": 6}, "on_each_pair's_order": {"agree": 39, "disagree": 4, "too_close_to_tell": 2}, "mean_difference": 2.39, "mean_absolute_difference_as_percent_of_the_mean_size": 153.8, "mean_absolute_difference_in_changes_between_members_as_percent_of_their_mean_size": 42.9}}}]}